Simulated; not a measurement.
{"formula": "HfPd4Au3", "space_group": "P4/mmm", "property": "relaxed structure and formation energy", "method": {"name": "r²SCAN", "program": "dft", "known_error": "On alloys and other crystals with few anions or none in our tests, it missed measured formation enthalpies by 0.05 eV per atom and volumes by 1.5% on average. Its competing phases and elements may have used any of our builds. Put on one zero, their energies agreed within 0.13 meV per atom in nine of ten, but about one magnetic run in fifty ended in another state."}, "notes": ["A learned potential took the relaxation's first steps, and DFT finished it. No distortion of lower symmetry was looked for, except any that an order of spins or orbitals brings, so the crystal may be unstable against one.", "The values with spin–orbit coupling rest on a further run, with no atom moved. All the others leave it out.", "The hull is built from a list of measured and predicted phases of these elements, in the same method. Most of those were relaxed by a learned potential and then loosely by DFT, which in a few left the potential's cell as it was.", "In our tests the cohesive energies of 22 transition metals missed by 0.4 eV per atom on average, and a compound carries its elements' errors in proportion.", "The states at the Fermi level are averaged over about 0.1 eV.", "A label such as Au1 counts that element's sites, in the structure's order.", "The formation energy is relative to hcp Hf, fcc Pd (ferromagnetic in r²SCAN, unlike the real metal; the moments lower that metal by about 10 meV per Pd atom) and fcc Au.", "Our list of phases has no other structure of this formula, so none was compared."], "values": {"formation_energy_eV_per_atom": -0.513, "energy_above_hull_meV_per_atom": 0, "cohesive_energy_eV_per_atom": 4.64, "band_gap_eV": 0.0, "states_at_fermi_level_per_eV_per_atom": 0.21, "unenhanced_sommerfeld_coefficient_mJ_per_K2_per_mol_of_atoms": 0.51, "density_g_per_cm3": 15.19, "volume_Å3_per_atom": 16.34, "magnetic_order": "none", "formation_energy_with_spin_orbit_eV_per_atom": -0.519, "band_gap_with_spin_orbit_eV": 0.0, "states_at_fermi_level_with_spin_orbit_per_eV_per_atom": 0.23, "dimensions_of_bonding": 3, "is_polar": false, "nearest_neighbours_Å": {"Hf–Pd": 2.79, "Pd–Au": 2.79}, "neighbours": {"Hf": "8 Pd at 2.79 Å and 4 Au at 2.90 Å [cuboctahedron]", "Pd": "2 Hf at 2.79 Å, 6 Au (2 at 2.79 and 4 at 2.86 Å) and 4 Pd at 2.90 Å [cuboctahedron]", "Au1": "8 Pd at 2.86 Å and 4 Au at 2.90 Å [cuboctahedron]", "Au2": "8 Pd at 2.79 Å and 4 Hf at 2.90 Å [cuboctahedron]", "Au3": "8 Pd at 2.86 Å and 4 Au at 2.90 Å [cuboctahedron]"}, "lowest_mixture_of_other_formulas": [{"formula": "HfPd6Au5", "space_group": "Cmmm", "share_of_atoms": 0.5, "formation_energy_eV_per_atom": -0.389, "structure_is_from": "Alexandria"}, {"formula": "HfPd3Au2", "space_group": "Cmmm", "share_of_atoms": 0.5, "formation_energy_eV_per_atom": -0.599, "structure_is_by_analogy": true}], "energy_above_that_mixture_meV_per_atom": -18}, "structure": {"cell": {"a": 4.101, "c": 7.772}, "sites": [["Hf", "1a", 0, 0, 0], ["Pd", "4i", 0, 0.5, 0.243], ["Au", "1b", 0, 0, 0.5], ["Au", "1c", 0.5, 0.5, 0], ["Au", "1d", 0.5, 0.5, 0.5]], "relaxed_in": "r²SCAN", "before_relaxation": {"source": "a guess, made by putting other elements into another crystal's structure, and relaxing or resizing it with learned potentials", "space_group": "P4/mmm", "cell": {"a": 4.094, "c": 7.838}, "sites": [["Hf", "1a", 0, 0, 0], ["Pd", "4i", 0, 0.5, 0.242], ["Au", "1b", 0, 0, 0.5], ["Au", "1c", 0.5, 0.5, 0], ["Au", "1d", 0.5, 0.5, 0.5]]}}, "notes_on_the_results": {"notes": ["The relaxed crystal is itself among the listed phases, one built by analogy with a form of Li₃HfPd₄.", "No lower state came from starting with parallel spins."]}, "run_times": {"relaxation_and_ground_state": ["The learned potential PET-MAD, first guess at the structure, which DFT may not use (8 atoms): 12 s on 4 vCPUs (AMD EPYC).", "r²SCAN single point, 5 runs (8 atoms): from 7 s (64 k-points, spin-polarised) to 14 s (294 k-points, spin-polarised, light settings) on 4 vCPUs (AMD EPYC), summing to 55 s.", "r²SCAN relaxation (8 atoms, 294 k-points, 6 steps): 17 s on 4 vCPUs (AMD EPYC).", "r²SCAN single point with band energies (8 atoms, 384 k-points, bands at 160 k-points): 23 s on 4 vCPUs (AMD EPYC).", "r²SCAN single point with density of states (8 atoms, 144 k-points, 1,152-point k-mesh for the density of states): 14 s on 4 vCPUs (AMD EPYC).", "r²SCAN+SOC single point with density of states (8 atoms, 144 k-points, 1,152-point k-mesh for the density of states): 25 s on 16 vCPUs (AMD EPYC).", "Together these used 15 vCPU-minutes."]}}